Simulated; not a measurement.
{"formula": "Ag2CuF6", "space_group": "P2_1/c", "property": "relaxed structure and formation energy", "method": {"name": "r²SCAN", "program": "dft", "known_error": "On oxides and halides in our tests, it missed measured formation enthalpies by 0.07 eV per atom and volumes by 1% on average. Its competing phases and elements may have used any of our builds. Put on one zero, their energies agreed within 0.13 meV per atom in nine of ten, but about one magnetic run in fifty ended in another state."}, "notes": ["A learned potential took the relaxation's first steps, and DFT finished it. No distortion of lower symmetry was looked for, except any that an order of spins or orbitals brings, so the crystal may be unstable against one.", "The hull is built from a list of measured and predicted phases of these elements, in the same method. Most of those were relaxed by a learned potential and then loosely by DFT, which in a few left the potential's cell as it was.", "In our tests the cohesive energies of 22 transition metals missed by 0.4 eV per atom on average, and a compound carries its elements' errors in proportion.", "A label such as F1 counts that element's sites, in the structure's order.", "The formation energy is relative to fcc Ag, fcc Cu and F₂ molecules.", "Its gap is called direct or indirect in the zone of the magnetic cell, which is twice as large as the crystal's primitive cell and folds its bands.", "r²SCAN can choose the wrong magnetic order, or give one to a crystal that really has none."], "caution": "Some of these results are doubtful; see the notes after them.", "structure": {"cell": {"a": 4.849, "b": 4.848, "c": 11.042, "beta": 109.87}, "sites": [["Ag", "4e", 0.3325, 0.0141, 0.3348], ["Cu", "2a", 0, 0, 0], ["F", "4e", 0.0706, 0.6859, 0.3617], ["F", "4e", 0.2589, 0.2167, 0.4921], ["F", "4e", 0.3548, 0.6761, 0.6616]], "relaxed_in": "r²SCAN", "before_relaxation": {"source": "a calculated one from the Open Quantum Materials Database", "space_group": "P4_2/mnm", "cell": {"a": 4.841, "c": 9.979}, "sites": [["Ag", "4e", 0, 0, 0.336], ["Cu", "2a", 0, 0, 0], ["F", "4f", 0.2736, 0.2736, 0], ["F", "8j", 0.3073, 0.3073, 0.3545]]}}, "values": {"formation_energy_eV_per_atom": -1.489, "energy_above_hull_meV_per_atom": 19, "cohesive_energy_eV_per_atom": 3.14, "band_gap_eV": 0.05, "gap_is_direct": true, "least_direct_gap_eV": 0.05, "density_g_per_cm3": 5.35, "volume_Å3_per_atom": 13.56, "magnetic_order": "antiferromagnetic", "kind_of_order_is_decided_in_this_method": true, "net_moment_μB_per_formula_unit": 0.0, "dimensions_of_bonding": 3, "is_polar": false, "nearest_neighbours_Å": {"Cu–F": 1.88, "Ag–F": 2.12}, "neighbours": {"Ag": "6 F (4 at 2.12 to 2.16 and 2 at 2.50 to 2.52 Å) [AgF₆ octahedron, uneven bonds, angles 69 to 105°]", "Cu": "6 F (2 at 1.88, 2 at 1.90 and 2 at 2.19 Å) [CuF₆ octahedron, uneven bonds, angles 81 to 99°]", "F1": "1 Cu at 1.90 Å and 2 Ag at 2.12 and 2.52 Å", "F2": "1 Cu at 1.88 Å and 2 Ag at 2.13 and 2.50 Å", "F3": "2 Ag at 2.13 and 2.16 Å and 1 Cu at 2.19 Å"}, "shortest_distances_of_other_pairs_Å": {"Ag–Ag": 3.46, "Ag–Cu": 3.5}, "lowest_mixture_of_other_formulas": [{"formula": "Ag3CuF8", "space_group": "R-3m", "share_of_atoms": 0.889, "formation_energy_eV_per_atom": -1.467, "structure_is_by_analogy": true}, {"formula": "CuF2", "space_group": "P2_1/c", "share_of_atoms": 0.111, "formation_energy_eV_per_atom": -1.833, "structure_is_from": "the Materials Project"}], "energy_above_that_mixture_meV_per_atom": 19}, "notes_on_the_results": {"notes": ["The crystal's relaxation began in space group P4_2/mnm with 18 atoms in the primitive cell, and didn't keep that symmetry.", "Through its 6 F, Ag shares edges with 1 Ag and 1 Cu, and corners with 4 Ag (Ag–F–Ag 117 to 122°) and 4 Cu. Through its 6 F, Cu shares edges with 2 Ag, and corners with 8 Ag.", "Another structure of this formula, one from OQMD in space group P4_2/mnm, lies 13 meV per atom above the crystal.", "Against the structure on which the magnetic orders were first compared, the lowest one's relaxation strains the crystal by up to 6.4% and shifts atoms by up to 0.21 Å.", "Without a U, the gap in r²SCAN of a compound with moments on an open d shell can be several times too narrow."]}, "run_times": {"relaxation_and_ground_state": ["The learned potential PET-MAD, first guess at the structure, which DFT may not use (18 atoms): 17 s on 4 vCPUs (AMD EPYC).", "r²SCAN single point, 8 runs (18 atoms): from 12 s (128 k-points, light settings) to 80 s (128 k-points, spin-polarised, light settings) on 4 vCPUs (AMD EPYC), summing to 4.8 min.", "r²SCAN single point, 22 runs (spin-polarised): from 9 s (18 atoms, 128 k-points, light settings) to 69 s (36 atoms, 250 k-points) on 16 vCPUs (AMD EPYC), summing to 8.4 min.", "r²SCAN relaxation, 6 runs (spin-polarised): from 23 s (18 atoms, 192 k-points, 6 steps) to 94 s (36 atoms, 80 k-points, 12 steps) on 16 vCPUs (AMD EPYC), summing to 5.2 min.", "r²SCAN single point, 2 runs (36 atoms, 75 k-points, spin-polarised, light settings): 53 to 55 s each on 16 vCPUs (AMD EPYC).", "r²SCAN single point with band energies, 2 runs (36 atoms, 250 k-points, spin-polarised): 64 s (bands at 11 k-points) and 2.2 min (bands at 160 k-points) on 16 vCPUs (AMD EPYC).", "Together these used 5.3 vCPU-hours."]}}